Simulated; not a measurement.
{"formula": "MgZn3O4", "space_group": "Pmn2_1", "property": "relaxed structure and formation energy", "method": {"name": "r²SCAN", "program": "dft", "known_error": "On oxides and halides in our tests, it missed measured formation enthalpies by 0.07 eV per atom and volumes by 1% on average. Its competing phases and elements may have used one too. Put on one zero, their energies agreed within 0.13 meV per atom in nine of ten, but about one magnetic run in fifty ended in another state."}, "notes": ["A learned potential took the relaxation's first steps, and DFT finished it. No distortion of lower symmetry was looked for, except any that an order of spins or orbitals brings, so the crystal may be unstable against one.", "The hull is built from a list of measured and predicted phases of these elements, in the same method. Most of those were relaxed by a learned potential and then loosely by DFT, which in a few left the potential's cell as it was.", "A label such as Zn1 counts that element's sites, in the structure's order.", "The formation energy is relative to hcp Mg, hcp Zn and O₂ molecules.", "The gap of an oxide of Zn, Cd, In or tetravalent Sn in r²SCAN is often half the real one."], "values": {"formation_energy_eV_per_atom": -1.946, "energy_above_hull_meV_per_atom": 24, "cohesive_energy_eV_per_atom": 4.13, "band_gap_eV": 1.95, "gap_is_direct": true, "least_direct_gap_eV": 1.95, "density_g_per_cm3": 5.0, "volume_Å3_per_atom": 11.81, "magnetic_order": "none", "dimensions_of_bonding": 3, "is_polar": true, "nearest_neighbours_Å": {"Mg–O": 1.96, "Zn–O": 1.97}, "neighbours": {"Mg": "4 O (3 at 1.96 and 1 at 1.97 Å) [MgO₄ tetrahedron]", "Zn1": "4 O (2 at 1.97 and 2 at 1.98 Å) [ZnO₄ tetrahedron]", "Zn2": "4 O (2 at 1.97 and 2 at 1.98 Å) [ZnO₄ tetrahedron]", "O1": "1 Mg at 1.97 Å and 3 Zn at 1.98 Å", "O2": "1 Mg at 1.96 Å and 3 Zn (2 at 1.97 and 1 at 1.98 Å)", "O3": "1 Mg at 1.96 Å and 3 Zn (2 at 1.97 and 1 at 1.98 Å)"}, "shortest_distances_of_other_pairs_Å": {"Zn–Zn": 3.19, "Mg–Zn": 3.2}, "lowest_mixture_of_other_formulas": [{"formula": "ZnO", "space_group": "P6_3mc", "share_of_atoms": 0.75, "formation_energy_eV_per_atom": -1.636, "structure_is_from": "the Materials Project"}, {"formula": "MgO", "space_group": "Fm-3m", "share_of_atoms": 0.25, "formation_energy_eV_per_atom": -2.973, "structure_is_from": "the Materials Project"}], "energy_above_that_mixture_meV_per_atom": 24}, "measured": ["Measured on MgZn3O4 (alloy, P63mc): band gap 3.83 eV (film, optical absorption).", "Measured on Mg0.25Zn0.75O (alloy, wurtzite, P63mc): band gap 3.8 eV (film, 300 K, optical absorption)."], "structure": {"cell": {"a": 6.486, "b": 5.617, "c": 5.187}, "sites": [["Mg", "2a", 0, 0.1659, 0], ["Zn", "2a", 0, 0.8307, 0.4997], ["Zn", "4b", 0.2499, 0.3342, 0.5], ["O", "2a", 0, 0.1657, 0.6195], ["O", "2a", 0, 0.8339, 0.1175], ["O", "4b", 0.2487, 0.3326, 0.1178]], "relaxed_in": "r²SCAN", "before_relaxation": {"source": "a calculated one from the Alexandria database", "space_group": "Pmn2_1", "cell": {"a": 6.582, "b": 5.699, "c": 5.278}, "sites": [["Mg", "2a", 0, 0.166, 0], ["Zn", "2a", 0, 0.8309, 0.4994], ["Zn", "4b", 0.2499, 0.3341, 0.4998], ["O", "2a", 0, 0.1659, 0.621], ["O", "2a", 0, 0.8348, 0.1178], ["O", "4b", 0.2481, 0.3321, 0.118]]}}, "notes_on_the_results": {"notes": ["Through its 4 O, Mg shares corners with 12 Zn. Through its 4 O, each Zn shares corners with 4 Mg and 8 Zn (Zn–O–Zn 108 to 111°).", "Another structure of this formula, one from the Materials Project in space group Cm, lies 1 meV per atom above the crystal, which counts as a tie, and has nearly the same volume.", "No moments survive from a start with parallel spins.", "The band gap is direct, at Γ."]}, "run_times": {"relaxation_and_ground_state": ["The learned potential PET-MAD, first guess at the structure, which DFT may not use (16 atoms): 13 s on 4 vCPUs (AMD EPYC).", "r²SCAN single point, 2 runs (16 atoms): 18 s (48 k-points, spin-polarised) and 20 s (200 k-points) on 4 vCPUs (AMD EPYC).", "r²SCAN relaxation (16 atoms, 48 k-points, 4 steps): 14 s on 4 vCPUs (AMD EPYC).", "r²SCAN single point with band energies, 2 runs (16 atoms, 48 k-points): 9 s (bands at 9 k-points) and 17 s (bands at 63 k-points) on 4 vCPUs (AMD EPYC).", "Together these used 6.1 vCPU-minutes."]}}